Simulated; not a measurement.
{"formula": "C12H7FO3", "space_group": "P-1", "property": "effective masses", "method": {"name": "r²SCAN+rVV10 without spin–orbit coupling or phonons, as the bare bands' conductivity masses, averaged over each edge's carriers at 300 K", "program": "The DFT code and BoltzTraP2 26.3.1"}, "notes": ["A carrier's mass is the harmonic mean over directions.", "The distance to the next band is the least at one k-point, among the states within 0.1 eV of the edge.", "A density-of-states mass gives the effective density of states at 300 K, and can lie under the conductivity mass where a band isn't parabolic.", "Values are capped at 50 mₑ. A heavier mass is only rough, and the interpolation's noise can make it far too light.", "Coordinates of k are in the reciprocal axes of the conventional cell.", "The remaining notes are on the crystal's structure and ground state.", "In a crystal of molecules, the gap in r²SCAN+rVV10 was typically 35 to 45% narrower than by G₀W₀ in our tests."], "values": {"electron_mass_mₑ": 5.2, "electron_masses_by_direction_mₑ": {"at 16° from a": 3.5, "at 25° from [110]": 5.3, "at 6° from [111]": 9.8}, "electron_density_of_states_mass_mₑ": 3.2, "effective_density_of_conduction_states_at_300_K_per_cm3": 1.5e+20, "conduction_bottom_at": "zone-boundary point k = (0.5, −0.5, 0)", "distance_to_the_next_conduction_band_eV": 0.09, "hole_mass_mₑ": 5.1, "hole_masses_by_direction_mₑ": {"at 2° from a": 2.1, "at 6° from b": 11, "at 5° from the normal to the ab plane": "over 50"}, "hole_density_of_states_mass_mₑ": 4.9, "effective_density_of_valence_states_at_300_K_per_cm3": 2.7e+20, "valence_top_at": "zone-boundary point k = (0, 0, 0.5)", "distance_to_the_next_valence_band_eV": 0.0}, "structure": {"cell": {"a": 3.667, "b": 6.195, "c": 18.867, "alpha": 91.73, "beta": 92.65, "gamma": 91.23}, "sites": [["C", "2i", -0.0165, 0.4044, 0.4065], ["C", "2i", 0.0554, 0.2753, 0.8233], ["C", "2i", 0.0879, 0.5655, 0.6647], ["C", "2i", 0.1045, 0.4206, 0.769], ["C", "2i", 0.1349, 0.7915, 0.5674], ["C", "2i", 0.1617, 0.219, 0.9541], ["C", "2i", 0.1875, 0.3437, 0.889], ["C", "2i", 0.2681, 0.7188, 0.711], ["C", "2i", 0.2779, 0.6208, 0.7791], ["C", "2i", 0.3127, 0.9439, 0.6132], ["C", "2i", 0.3845, 0.9153, 0.6847], ["C", "2i", 0.423, 0.6874, 0.8474], ["H", "2i", 0.017, 0.0668, 0.9414], ["H", "2i", 0.0206, 0.3105, 0.9945], ["H", "2i", 0.08, 0.8811, 0.1838], ["H", "2i", 0.0896, 0.8279, 0.512], ["H", "2i", 0.1299, 0.5253, 0.4399], ["H", "2i", 0.4327, 0.1869, 0.9771], ["H", "2i", 0.5254, 0.0397, 0.7175], ["O", "2i", 0.0115, 0.6166, 0.2994], ["O", "2i", 0.3585, 0.5385, 0.9006], ["O", "2i", 0.4058, 0.1489, 0.1343], ["F", "2i", 0.423, 0.132, 0.5852]], "relaxed_in": "r²SCAN+rVV10", "starting_structure": "a measured one from the Crystallography Open Database"}, "ground_state": {"method": "r²SCAN+rVV10", "program": "dft", "energy_above_hull_meV_per_atom": 268, "magnetic_order": "none"}, "notes_on_the_results": {"notes": ["Holes, whose edge lies at the zone-boundary point k = (0, 0, 0.5): 2.09 mₑ at 2° from a, 10.9 at 6° from b and 70 at 5° from the normal to the ab plane, with a harmonic mean of 5.14. Their density-of-states mass, with all bands and valleys, is 4.93 mₑ. At the edge's own wavevector, the next band lies 0.04 eV lower. Among the states within 0.1 eV of the edge, that vertical distance falls to zero.", "The remaining notes are on the crystal's structure and ground state.", "Its volume ends 5% smaller than in the measured structure from which it began. The calculation leaves out thermal and zero-point expansion."], "on_the_method": {"known_error": "We have no test on crystals of molecules or on bands as narrow as its electrons' and holes', whose masses depend strongly on the functional, and whose real carriers often hop as small polarons."}}, "run_times": {"this_property": ["r²SCAN+rVV10 single point with band energies, 4 runs (46 atoms, 24 k-points): from 32 s (bands at 71 k-points) to 53 s (bands at 278 k-points) on 16 vCPUs (Intel Xeon), summing to 2.8 min.", "BoltzTraP2, band interpolation and Boltzmann transport (46 atoms, 4 bands, 309 irreducible k-points): 2 s on 4 vCPUs (AMD EPYC).", "Together these used 45 vCPU-minutes."]}}